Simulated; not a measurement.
{"formula": "SrRhAl3", "space_group": "P4/nmm", "property": "electric field gradients and quadrupole couplings", "method": {"name": "r²SCAN", "program": "dft", "known_error": "In our tests on 74 crystals, 83 quadrupole couplings of various elements lay typically 10% from the measured ones, and within 25% four times in five, though small ones can be far off."}, "notes": ["The gradients are for atoms at rest. Vzz is the tensor's principal value of largest size. A coupling is the size of eQVzz/h, for the isotope's tabulated quadrupole moment Q (Stone, IAEA, INDC(NDS)-0833, 2021). A site's number counts its element's sites in the structure's order."], "caution": "Some of these results are doubtful; see the notes after them.", "structure": {"origin_choice": 2, "cell": {"a": 4.378, "c": 10.812}, "sites": [["Sr", "2c", 0.25, 0.25, 0.1316], ["Rh", "2c", 0.25, 0.25, 0.5028], ["Al", "2c", 0.25, 0.25, 0.7779], ["Al", "4f", 0.75, 0.25, 0.3702]], "relaxed_in": "r²SCAN", "starting_structure": "a calculated one from the Alexandria database"}, "values": {"sites": {"Sr": {"Vzz_1e21_V_per_m2": 2.37, "asymmetry": 0.0, "isotope": "87Sr", "quadrupole_coupling_size_MHz": 17.4, "highest_NQR_line_MHz": 2.91}, "Rh": {"Vzz_1e21_V_per_m2": 0.98, "asymmetry": 0.0}, "Al1": {"Vzz_1e21_V_per_m2": 0.4, "asymmetry": 0.0, "Vzz_axis": "along c (towards a neighbouring Rh)", "isotope": "27Al", "quadrupole_coupling_size_MHz": 1.43, "highest_NQR_line_MHz": 0.429}, "Al2": {"Vzz_1e21_V_per_m2": 1.36, "asymmetry": 0.72, "Vzz_axis": "at right angles to c", "isotope": "27Al", "quadrupole_coupling_size_MHz": 4.81, "highest_NQR_line_MHz": 1.33}}}, "ground_state": {"method": "r²SCAN", "program": "dft", "energy_above_hull_meV_per_atom": 70, "magnetic_order": "none"}, "notes_on_the_results": {"notes": ["By Löwdin's projections, Al1's p orbital along the axis of Vzz holds 0.85 electrons, and the two across it 0.74 each on average; Al2's p orbital along the axis of Vzz holds 0.67 electrons, and the two across it 0.74 each on average. These counts move charge from anions to cations, so they compare only between sites with like neighbours, and to about 0.03 electron. In our tests an imbalance of under 0.2 electron followed the gradient poorly.", "At Sr and Rh, a coarser mesh of k-points may change the gradient by up to a quarter, or by 0.04 × 10²¹ V/m² where it is small."]}, "run_times": {"this_property": ["r²SCAN single point with electric field gradients, 2 runs (10 atoms): 7 s (968 k-points) and 11 s (1,960 k-points) on 16 vCPUs (AMD EPYC).", "r²SCAN single point (10 atoms, 432 k-points): 14 s on 4 vCPUs (AMD EPYC).", "Together these used 5.7 vCPU-minutes."]}}